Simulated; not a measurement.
{"formula": "BaSr2Ca2F10", "space_group": "I4/mmm", "property": "electric field gradients and quadrupole couplings", "method": {"name": "r²SCAN", "program": "dft", "known_error": "In our tests on 74 crystals, 83 quadrupole couplings of various elements lay typically 10% from the measured ones, and within 25% four times in five, though small ones can be far off."}, "notes": ["The gradients are for atoms at rest. Vzz is the tensor's principal value of largest size. A coupling is the size of eQVzz/h, for the isotope's tabulated quadrupole moment Q (Stone, IAEA, INDC(NDS)-0833, 2021). A site's number counts its element's sites in the structure's order.", "The remaining notes are on the crystal's structure and ground state.", "The gap of a halide in r²SCAN is typically 25 to 35% too narrow, by our tests."], "caution": "Some of these results are doubtful; see the notes after them.", "structure": {"cell": {"a": 4.029, "c": 29.048}, "sites": [["Ba", "2a", 0, 0, 0], ["Sr", "4e", 0, 0, 0.3918], ["Ca", "4e", 0, 0, 0.2044], ["F", "4d", 0, 0.5, 0.25], ["F", "8g", 0, 0.5, 0.0576], ["F", "8g", 0, 0.5, 0.1585]], "relaxed_in": "r²SCAN", "starting_structure": "a calculated one, made by putting other elements into a structure from the Materials Project or the Crystallography Open Database and relaxing it with the learned potential PET-OMat"}, "values": {"sites": {"Ba": {"Vzz_1e21_V_per_m2": -14.1, "asymmetry": 0.0, "Vzz_axis": "along c", "isotope": "137Ba", "quadrupole_coupling_size_MHz": 80.3, "highest_NQR_line_MHz": 40.1}, "Sr": {"Vzz_1e21_V_per_m2": -1.07, "asymmetry": 0.0, "isotope": "87Sr", "quadrupole_coupling_size_MHz": 7.93, "highest_NQR_line_MHz": 1.32}, "Ca": {"Vzz_1e21_V_per_m2": 0.96, "asymmetry": 0.0, "isotope": "43Ca", "quadrupole_coupling_size_MHz": 0.946, "highest_NQR_line_MHz": 0.203}, "F1": {"Vzz_1e21_V_per_m2": -1.64, "asymmetry": 0.0}, "F2": {"Vzz_1e21_V_per_m2": -1.3, "asymmetry": 0.81}, "F3": {"Vzz_1e21_V_per_m2": 1.34, "asymmetry": 0.18}}}, "ground_state": {"method": "r²SCAN", "program": "dft", "energy_above_hull_meV_per_atom": 32, "magnetic_order": "none"}, "notes_on_the_results": {"notes": ["Where the asymmetry is near 1, Vzz's sign and axis say little."]}, "run_times": {"this_property": ["r²SCAN single point with electric field gradients (15 atoms, 243 k-points): 12 s on 4 vCPUs (AMD EPYC)."]}}